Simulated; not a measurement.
{"formula": "La3Sb2Se", "space_group": "Fddd", "property": "electric field gradients and quadrupole couplings", "method": {"name": "r²SCAN+rVV10", "program": "dft", "known_error": "In our tests on 74 crystals, 83 quadrupole couplings of various elements lay typically 10% from the measured ones, and within 25% four times in five, though small ones can be far off."}, "notes": ["The gradients are for atoms at rest. Vzz is the tensor's principal value of largest size. A coupling is the size of eQVzz/h, for the isotope's tabulated quadrupole moment Q (Stone, IAEA, INDC(NDS)-0833, 2021). A site's number counts its element's sites in the structure's order.", "Spin–orbit coupling is left out, which can move the gradients at and beside Sb. In our tests it moved some heavy elements' by next to nothing, and Bi's in Bi₂Se₃ by over half."], "caution": "Some of these results are doubtful; see the notes after them.", "structure": {"origin_choice": 2, "cell": {"a": 9.028, "b": 12.77, "c": 27.104}, "sites": [["La", "16e", 0.3684, 0.125, 0.125], ["La", "32h", 0.1222, 0.3725, 0.2096], ["Sb", "16g", 0.125, 0.125, 0.3757], ["Sb", "16g", 0.125, 0.125, 0.5425], ["Se", "16g", 0.125, 0.125, 0.0416]], "relaxed_in": "r²SCAN+rVV10", "starting_structure": "a calculated one from the Alexandria database"}, "values": {"sites": {"La1": {"Vzz_1e21_V_per_m2": -4.63, "asymmetry": 0.17, "isotope": "139La", "quadrupole_coupling_size_MHz": 23.1, "highest_NQR_line_MHz": 4.93}, "La2": {"Vzz_1e21_V_per_m2": -4.46, "asymmetry": 0.2, "isotope": "139La", "quadrupole_coupling_size_MHz": 22.2, "highest_NQR_line_MHz": 4.74}, "Sb1": {"Vzz_1e21_V_per_m2": -1.5, "asymmetry": 0.34, "Vzz_axis": "at 53° to its shortest bond (to La)", "isotope": "121Sb", "quadrupole_coupling_size_MHz": 19.6, "highest_NQR_line_MHz": 5.76}, "Sb2": {"Vzz_1e21_V_per_m2": 1.11, "asymmetry": 0.05, "Vzz_axis": "at 51° to its shortest bond (to La)", "isotope": "121Sb", "quadrupole_coupling_size_MHz": 14.6, "highest_NQR_line_MHz": 4.38}, "Se": {"Vzz_1e21_V_per_m2": -1.11, "asymmetry": 0.18}}}, "ground_state": {"method": "r²SCAN+rVV10", "program": "dft", "energy_above_hull_meV_per_atom": 0, "magnetic_order": "none"}, "notes_on_the_results": {"notes": ["At Sb1, a coarser mesh of k-points changes the gradient by 18%.", "At Sb2, a coarser mesh of k-points changes the gradient by 19%.", "By Löwdin's projections, Sb1's p orbital along the axis of Vzz holds 1.29 electrons, and the two across it 1.30 each on average; Sb2's p orbital along the axis of Vzz holds 1.30 electrons, and the two across it 1.29 each on average. These counts move charge from anions to cations, so they compare only between sites with like neighbours, and to about 0.03 electron. In our tests an imbalance of under 0.2 electron followed the gradient poorly.", "At La1, La2 and Se, a coarser mesh of k-points may change the gradient by up to a quarter, or by 0.04 × 10²¹ V/m² where it is small."]}, "run_times": {"this_property": ["r²SCAN+rVV10 single point with electric field gradients, 2 runs (24 atoms): 41 s (256 k-points) and 47 s (135 k-points) on 16 vCPUs.", "r²SCAN+rVV10 single point (24 atoms, 135 k-points): 57 s on 16 vCPUs (AMD EPYC).", "Together these used 39 vCPU-minutes."]}}